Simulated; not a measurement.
{"formula": "HfO2", "space_group": "Pbca", "property": "shifts of the vibrations at Γ with pressure", "method": {"name": "harmonic modes at Γ, from force constants by perturbation theory in r²SCAN, in cells with 2% less and more volume, with the shape and atoms relaxed", "program": "The DFT code, with our own scripts for the modes and their slopes", "known_error": "In our tests on 14 insulators without moments, half of 62 measured slopes, all under 10 cm⁻¹ per GPa, were met within 0.4, and nine in ten within 1.1."}, "notes": ["A Grüneisen parameter is −d ln ν/d ln V, and a slope is that times the frequency over the bulk modulus, both at zero pressure and 0 K.", "In our tests, two codes' Grüneisen parameters differed by up to 0.15 for lines above 170 cm⁻¹, and mostly by up to 0.4 for those from 90 to 150, and none under 90 was compared. For a line near 90 cm⁻¹ that pressure softens fast, they were −5.9 and −4.4.", "Polar modes are taken at their transverse frequencies.", "The values leave out spin–orbit coupling.", "The remaining notes are on the crystal's structure and ground state.", "The measured crystal that matches it was made under high pressure, and may be only metastable at normal pressure.", "A real form can lie above another if it is made at high pressure or temperature. DFT can also misrank two forms, as r²SCAN puts rutile above anatase, and hcp Co above bcc.", "The gap in r²SCAN is typically 20 to 30% too narrow, by our tests."], "structure": {"cell": {"a": 5.063, "b": 10.012, "c": 5.23}, "sites": [["Hf", "8c", 0.2453, 0.1155, 0.0351], ["O", "8c", 0.0023, 0.0229, 0.7385], ["O", "8c", 0.1275, 0.7102, 0.3742]], "relaxed_in": "r²SCAN", "starting_structure": "a measured one from the Crystallography Open Database"}, "values": {"highest_mode_slope_cm-1_per_GPa": 3.8, "highest_mode_gruneisen_parameter": 1.15, "least_gruneisen_parameter_of_modes_from_50_cm-1": 0.15, "modes": [{"frequency_cm-1": 83, "symmetry": "B2u", "allowed_in": "infrared", "gruneisen_parameter": 0.8, "slope_cm-1_per_GPa": 0.3, "kinetic_energy_and_motion": "Hf 89%"}, {"frequency_cm-1": 91, "symmetry": "Au", "allowed_in": "neither Raman nor infrared", "gruneisen_parameter": 1.3, "slope_cm-1_per_GPa": 0.5, "kinetic_energy_and_motion": "Hf 95%"}, {"frequency_cm-1": 111, "symmetry": "B2g", "allowed_in": "Raman", "gruneisen_parameter": 2.1, "slope_cm-1_per_GPa": 1.0, "kinetic_energy_and_motion": "Hf 94%"}, {"frequency_cm-1": 112, "symmetry": "Ag", "allowed_in": "Raman", "gruneisen_parameter": 2.0, "slope_cm-1_per_GPa": 0.9, "kinetic_energy_and_motion": "Hf 86%"}, {"frequency_cm-1": 127, "symmetry": "B1u", "allowed_in": "infrared", "gruneisen_parameter": 2.0, "slope_cm-1_per_GPa": 1.0, "kinetic_energy_and_motion": "Hf 99%"}, {"frequency_cm-1": 127, "symmetry": "B3g", "allowed_in": "Raman", "gruneisen_parameter": 2.3, "slope_cm-1_per_GPa": 1.2, "kinetic_energy_and_motion": "Hf 99%"}, {"frequency_cm-1": 133, "symmetry": "B2g", "allowed_in": "Raman", "gruneisen_parameter": 1.2, "slope_cm-1_per_GPa": 0.7, "kinetic_energy_and_motion": "Hf 95%"}, {"frequency_cm-1": 136, "symmetry": "Ag", "allowed_in": "Raman", "gruneisen_parameter": 2.1, "slope_cm-1_per_GPa": 1.2, "kinetic_energy_and_motion": "Hf 99%"}, {"frequency_cm-1": 136, "symmetry": "Au", "allowed_in": "neither Raman nor infrared", "gruneisen_parameter": 1.5, "slope_cm-1_per_GPa": 0.8, "kinetic_energy_and_motion": "Hf 91%"}, {"frequency_cm-1": 141, "symmetry": "B1g", "allowed_in": "Raman", "gruneisen_parameter": 1.7, "slope_cm-1_per_GPa": 1.0, "kinetic_energy_and_motion": "Hf 99%"}, {"frequency_cm-1": 149, "symmetry": "Au", "allowed_in": "neither Raman nor infrared", "gruneisen_parameter": 1.2, "slope_cm-1_per_GPa": 0.8, "kinetic_energy_and_motion": "Hf 98%"}, {"frequency_cm-1": 158, "symmetry": "B3g", "allowed_in": "Raman", "gruneisen_parameter": 1.4, "slope_cm-1_per_GPa": 0.9, "kinetic_energy_and_motion": "Hf 98%"}, {"frequency_cm-1": 172, "symmetry": "B1g", "allowed_in": "Raman", "gruneisen_parameter": 0.54, "slope_cm-1_per_GPa": 0.4, "kinetic_energy_and_motion": "Hf 93%"}, {"frequency_cm-1": 183, "symmetry": "B3u", "allowed_in": "infrared", "gruneisen_parameter": 2.2, "slope_cm-1_per_GPa": 1.7, "kinetic_energy_and_motion": "Hf 61%, O 39%"}, {"frequency_cm-1": 188, "symmetry": "B1u", "allowed_in": "infrared", "gruneisen_parameter": 1.0, "slope_cm-1_per_GPa": 0.8, "kinetic_energy_and_motion": "Hf 98%"}, {"frequency_cm-1": 193, "symmetry": "B1g", "allowed_in": "Raman", "gruneisen_parameter": 1.55, "slope_cm-1_per_GPa": 1.2, "kinetic_energy_and_motion": "Hf 97%"}, {"frequency_cm-1": 201, "symmetry": "B3u", "allowed_in": "infrared", "gruneisen_parameter": 0.44, "slope_cm-1_per_GPa": 0.4, "kinetic_energy_and_motion": "Hf 74%, O 26%"}, {"frequency_cm-1": 202, "symmetry": "Ag", "allowed_in": "Raman", "gruneisen_parameter": 0.35, "slope_cm-1_per_GPa": 0.3, "kinetic_energy_and_motion": "O 82%, Hf 18%"}, {"frequency_cm-1": 216, "symmetry": "B3g", "allowed_in": "Raman", "gruneisen_parameter": 1.17, "slope_cm-1_per_GPa": 1.1, "kinetic_energy_and_motion": "Hf 99%"}, {"frequency_cm-1": 220, "symmetry": "B3u", "allowed_in": "infrared", "gruneisen_parameter": 0.69, "slope_cm-1_per_GPa": 0.6, "kinetic_energy_and_motion": "Hf 53%, O 47%"}, {"frequency_cm-1": 240, "symmetry": "B2u", "allowed_in": "infrared", "gruneisen_parameter": 1.84, "slope_cm-1_per_GPa": 1.9, "kinetic_energy_and_motion": "Hf 90%"}, {"frequency_cm-1": 247, "symmetry": "B2g", "allowed_in": "Raman", "gruneisen_parameter": 1.06, "slope_cm-1_per_GPa": 1.1, "kinetic_energy_and_motion": "Hf 97%"}, {"frequency_cm-1": 256, "symmetry": "B2u", "allowed_in": "infrared", "gruneisen_parameter": 1.61, "slope_cm-1_per_GPa": 1.7, "kinetic_energy_and_motion": "O 87%"}, {"frequency_cm-1": 258, "symmetry": "Ag", "allowed_in": "Raman", "gruneisen_parameter": 0.64, "slope_cm-1_per_GPa": 0.7, "kinetic_energy_and_motion": "Hf 93%"}, {"frequency_cm-1": 259, "symmetry": "B2g", "allowed_in": "Raman", "gruneisen_parameter": 1.2, "slope_cm-1_per_GPa": 1.3, "kinetic_energy_and_motion": "O 91%"}, {"frequency_cm-1": 274, "symmetry": "B1u", "allowed_in": "infrared", "gruneisen_parameter": 1.21, "slope_cm-1_per_GPa": 1.4, "kinetic_energy_and_motion": "O 90%"}, {"frequency_cm-1": 310, "symmetry": "B1g", "allowed_in": "Raman", "gruneisen_parameter": 1.74, "slope_cm-1_per_GPa": 2.3, "kinetic_energy_and_motion": "O 99%"}, {"frequency_cm-1": 311, "symmetry": "Ag", "allowed_in": "Raman", "gruneisen_parameter": 3.06, "slope_cm-1_per_GPa": 4.0, "kinetic_energy_and_motion": "O 99%; stretches Hf–O"}, {"frequency_cm-1": 314, "symmetry": "B3g", "allowed_in": "Raman", "gruneisen_parameter": 0.15, "slope_cm-1_per_GPa": 0.2, "kinetic_energy_and_motion": "O 98%"}, {"frequency_cm-1": 314, "symmetry": "Au", "allowed_in": "neither Raman nor infrared", "gruneisen_parameter": 0.98, "slope_cm-1_per_GPa": 1.3, "kinetic_energy_and_motion": "O 93%"}, {"frequency_cm-1": 320, "symmetry": "B1g", "allowed_in": "Raman", "gruneisen_parameter": 2.31, "slope_cm-1_per_GPa": 3.1, "kinetic_energy_and_motion": "O 98%; stretches Hf–O"}, {"frequency_cm-1": 325, "symmetry": "B2g", "allowed_in": "Raman", "gruneisen_parameter": 3.1, "slope_cm-1_per_GPa": 4.2, "kinetic_energy_and_motion": "O 97%; stretches Hf–O"}, {"frequency_cm-1": 331, "symmetry": "B3u", "allowed_in": "infrared", "gruneisen_parameter": 2.34, "slope_cm-1_per_GPa": 3.2, "kinetic_energy_and_motion": "O 94%; stretches Hf–O"}, {"frequency_cm-1": 332, "symmetry": "B2u", "allowed_in": "infrared", "gruneisen_parameter": 2.25, "slope_cm-1_per_GPa": 3.1, "kinetic_energy_and_motion": "O 95%; stretches Hf–O"}, {"frequency_cm-1": 345, "symmetry": "B3u", "allowed_in": "infrared", "gruneisen_parameter": 2.36, "slope_cm-1_per_GPa": 3.4, "kinetic_energy_and_motion": "O 91%; stretches Hf–O"}, {"frequency_cm-1": 363, "symmetry": "Ag", "allowed_in": "Raman", "gruneisen_parameter": 1.99, "slope_cm-1_per_GPa": 3.0, "kinetic_energy_and_motion": "O 98%; stretches Hf–O"}, {"frequency_cm-1": 363, "symmetry": "Au", "allowed_in": "neither Raman nor infrared", "gruneisen_parameter": 2.39, "slope_cm-1_per_GPa": 3.6, "kinetic_energy_and_motion": "O 93%; stretches Hf–O"}, {"frequency_cm-1": 366, "symmetry": "B2u", "allowed_in": "infrared", "gruneisen_parameter": 2.32, "slope_cm-1_per_GPa": 3.5, "kinetic_energy_and_motion": "O 92%; stretches Hf–O"}, {"frequency_cm-1": 369, "symmetry": "B1u", "allowed_in": "infrared", "gruneisen_parameter": 2.62, "slope_cm-1_per_GPa": 4.0, "kinetic_energy_and_motion": "O 95%; stretches Hf–O"}, {"frequency_cm-1": 388, "symmetry": "B2u", "allowed_in": "infrared", "gruneisen_parameter": 2.86, "slope_cm-1_per_GPa": 4.6, "kinetic_energy_and_motion": "O 91%; stretches Hf–O"}, {"frequency_cm-1": 398, "symmetry": "B3u", "allowed_in": "infrared", "gruneisen_parameter": 2.89, "slope_cm-1_per_GPa": 4.8, "kinetic_energy_and_motion": "O 96%; stretches Hf–O"}, {"frequency_cm-1": 409, "symmetry": "B1u", "allowed_in": "infrared", "gruneisen_parameter": 1.32, "slope_cm-1_per_GPa": 2.3, "kinetic_energy_and_motion": "O 99%; stretches Hf–O"}, {"frequency_cm-1": 420, "symmetry": "Au", "allowed_in": "neither Raman nor infrared", "gruneisen_parameter": 1.3, "slope_cm-1_per_GPa": 2.3, "kinetic_energy_and_motion": "O 98%; stretches Hf–O"}, {"frequency_cm-1": 420, "symmetry": "Ag", "allowed_in": "Raman", "gruneisen_parameter": 1.86, "slope_cm-1_per_GPa": 3.3, "kinetic_energy_and_motion": "O 99%; stretches Hf–O"}, {"frequency_cm-1": 433, "symmetry": "B3g", "allowed_in": "Raman", "gruneisen_parameter": 1.31, "slope_cm-1_per_GPa": 2.4, "kinetic_energy_and_motion": "O 100%"}, {"frequency_cm-1": 452, "symmetry": "B1g", "allowed_in": "Raman", "gruneisen_parameter": 1.28, "slope_cm-1_per_GPa": 2.4, "kinetic_energy_and_motion": "O 99%; stretches Hf–O"}, {"frequency_cm-1": 461, "symmetry": "B3g", "allowed_in": "Raman", "gruneisen_parameter": 1.08, "slope_cm-1_per_GPa": 2.1, "kinetic_energy_and_motion": "O 100%; stretches Hf–O"}, {"frequency_cm-1": 475, "symmetry": "B1u", "allowed_in": "infrared", "gruneisen_parameter": 1.43, "slope_cm-1_per_GPa": 2.8, "kinetic_energy_and_motion": "O 100%; stretches Hf–O"}, {"frequency_cm-1": 496, "symmetry": "B2g", "allowed_in": "Raman", "gruneisen_parameter": 0.83, "slope_cm-1_per_GPa": 1.7, "kinetic_energy_and_motion": "O 99%"}, {"frequency_cm-1": 504, "symmetry": "B1g", "allowed_in": "Raman", "gruneisen_parameter": 1.0, "slope_cm-1_per_GPa": 2.1, "kinetic_energy_and_motion": "O 98%"}, {"frequency_cm-1": 514, "symmetry": "Au", "allowed_in": "neither Raman nor infrared", "gruneisen_parameter": 1.08, "slope_cm-1_per_GPa": 2.3, "kinetic_energy_and_motion": "O 100%; stretches Hf–O"}, {"frequency_cm-1": 530, "symmetry": "B2u", "allowed_in": "infrared", "gruneisen_parameter": 1.06, "slope_cm-1_per_GPa": 2.4, "kinetic_energy_and_motion": "O 99%"}, {"frequency_cm-1": 564, "symmetry": "B3u", "allowed_in": "infrared", "gruneisen_parameter": 1.62, "slope_cm-1_per_GPa": 3.8, "kinetic_energy_and_motion": "O 98%; stretches Hf–O"}, {"frequency_cm-1": 566, "symmetry": "Ag", "allowed_in": "Raman", "gruneisen_parameter": 1.52, "slope_cm-1_per_GPa": 3.6, "kinetic_energy_and_motion": "O 100%; stretches Hf–O"}, {"frequency_cm-1": 567, "symmetry": "B2g", "allowed_in": "Raman", "gruneisen_parameter": 1.41, "slope_cm-1_per_GPa": 3.3, "kinetic_energy_and_motion": "O 99%; stretches Hf–O"}, {"frequency_cm-1": 576, "symmetry": "B1g", "allowed_in": "Raman", "gruneisen_parameter": 1.53, "slope_cm-1_per_GPa": 3.7, "kinetic_energy_and_motion": "O 100%; stretches Hf–O"}, {"frequency_cm-1": 580, "symmetry": "B3g", "allowed_in": "Raman", "gruneisen_parameter": 1.32, "slope_cm-1_per_GPa": 3.2, "kinetic_energy_and_motion": "O 100%; stretches Hf–O"}, {"frequency_cm-1": 581, "symmetry": "Au", "allowed_in": "neither Raman nor infrared", "gruneisen_parameter": 1.42, "slope_cm-1_per_GPa": 3.5, "kinetic_energy_and_motion": "O 99%; stretches Hf–O"}, {"frequency_cm-1": 611, "symmetry": "B1u", "allowed_in": "infrared", "gruneisen_parameter": 1.48, "slope_cm-1_per_GPa": 3.8, "kinetic_energy_and_motion": "O 99%; stretches Hf–O"}, {"frequency_cm-1": 617, "symmetry": "B2g", "allowed_in": "Raman", "gruneisen_parameter": 1.42, "slope_cm-1_per_GPa": 3.6, "kinetic_energy_and_motion": "O 100%; stretches Hf–O"}, {"frequency_cm-1": 617, "symmetry": "Ag", "allowed_in": "Raman", "gruneisen_parameter": 1.55, "slope_cm-1_per_GPa": 4.0, "kinetic_energy_and_motion": "O 99%; stretches Hf–O"}, {"frequency_cm-1": 647, "symmetry": "B3u", "allowed_in": "infrared", "gruneisen_parameter": 1.07, "slope_cm-1_per_GPa": 2.9, "kinetic_energy_and_motion": "O 94%; stretches Hf–O"}, {"frequency_cm-1": 656, "symmetry": "B3g", "allowed_in": "Raman", "gruneisen_parameter": 1.58, "slope_cm-1_per_GPa": 4.3, "kinetic_energy_and_motion": "O 100%; stretches Hf–O"}, {"frequency_cm-1": 692, "symmetry": "B3g", "allowed_in": "Raman", "gruneisen_parameter": 1.23, "slope_cm-1_per_GPa": 3.6, "kinetic_energy_and_motion": "O 100%; stretches Hf–O"}, {"frequency_cm-1": 693, "symmetry": "B1u", "allowed_in": "infrared", "gruneisen_parameter": 1.29, "slope_cm-1_per_GPa": 3.7, "kinetic_energy_and_motion": "O 100%; stretches Hf–O"}, {"frequency_cm-1": 702, "symmetry": "B2g", "allowed_in": "Raman", "gruneisen_parameter": 1.35, "slope_cm-1_per_GPa": 4.0, "kinetic_energy_and_motion": "O 100%; stretches Hf–O"}, {"frequency_cm-1": 729, "symmetry": "B2u", "allowed_in": "infrared", "gruneisen_parameter": 1.09, "slope_cm-1_per_GPa": 3.3, "kinetic_energy_and_motion": "O 100%; stretches Hf–O"}, {"frequency_cm-1": 732, "symmetry": "Au", "allowed_in": "neither Raman nor infrared", "gruneisen_parameter": 1.32, "slope_cm-1_per_GPa": 4.0, "kinetic_energy_and_motion": "O 100%; stretches Hf–O"}, {"frequency_cm-1": 784, "symmetry": "B1g", "allowed_in": "Raman", "gruneisen_parameter": 1.15, "slope_cm-1_per_GPa": 3.8, "kinetic_energy_and_motion": "O 95%; stretches Hf–O"}], "bulk_modulus_GPa": 240, "percent_change_of_axes_for_1_percent_of_volume": {"a": 0.37, "b": 0.35, "c": 0.27}}, "measured": ["Measured: bulk modulus 220 GPa (at room temperature, by x-ray diffraction under pressure)."], "ground_state": {"method": "r²SCAN", "program": "dft", "energy_above_hull_meV_per_atom": 15, "magnetic_order": "none"}, "notes_on_the_results": {"notes": ["A separate calculation of its harmonic spectrum, by frozen waves, found no imaginary mode at its own wavevectors.", "The remaining notes are on the crystal's structure and ground state.", "The crystal lies 15 meV per atom above another structure of this formula, a measured one (COD 1528988) in space group P2_1/c."]}, "run_times": {"this_property": ["r²SCAN relaxation in a fixed cell, 6 runs (24 atoms, 144 k-points): from 15 s (1 step) to 29 s (4 steps) on 16 vCPUs (AMD EPYC), summing to 2.2 min.", "r²SCAN DFPT Γ-point phonons with their ground state, 3 runs (24 atoms, 48 k-points): 71 to 75 s each on 16 vCPUs (AMD EPYC), summing to 3.6 min.", "Together these used 93 vCPU-minutes."]}}